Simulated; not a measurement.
{"formula": "BaMn2(P2O7)2", "space_group": "P-1", "property": "core-level shift in X-ray photoemission", "of": {"line": "O 1s", "reference": "IrO₂, in space group 136"}, "method": {"name": "r²SCAN without a U or spin–orbit coupling, with a core electron taken out of one atom in a supercell of 84 atoms, and the valence electrons relaxed (ΔSCF). Our own script subtracts the reference crystal's result", "program": "VASP 6.6.1, with our DFT code and pydefect 0.10.1 for a charged supercell's images", "known_error": "Our only tests on magnets were ten lines of Fe, Co, Ni, NiO, Co₃Sn₂S₂, CuBi₂O₄ and VN (to which r²SCAN gives moments), of which divalent Cu's lay 1.5 eV below the measured one, and the others from 0.7 below to 0.4 above, while in ionic oxides without moments most lines were about 1 eV too high."}, "notes": ["The spins were started in the crystal's antiferromagnetic order, but without its U. The reference, IrO₂, is calculated with no moments allowed, so any shift includes what the moments themselves do.", "The hole leaves the supercell charged. The screening part includes a correction of +0.58 eV for its periodic images, with the electrons' permittivity of 2.9 to 3.9 that our DFT code gives in PBEsol+U.", "Counted from the valence band's top, as the known error's measurements of such crystals are too, a shift tells as much of that top as of the atom's charge. Counted from the Fermi level, as most spectra are, the line would lie higher by up to that top's real distance from the conduction band. The top is r²SCAN's, whose error differs between kinds of state, so a small shift between two crystals with unlike tops may be the functional's.", "The sites of O are numbered as the structure lists them, and a value without a site is the mean over its atoms.", "A positive shift is a higher binding energy than the reference's. The initial-state part is from the level's depth in the ground state, and the screening part is positive where the hole is screened less well than in the reference. Satellites, vibrations and surfaces are left out.", "The level's depth is from the crystal's own cell, and the screening part from two runs of the supercell with the same settings, with the hole and without. There the hole's atom is a species of its own, and the others may have softer PAW files.", "The reference was calculated at its measured structure.", "The remaining notes are on the crystal's structure and ground state.", "In our tests on oxides, the gap in r²SCAN with a U missed measured ones by 0.5 eV on average, and was about as often too wide as too narrow.", "r²SCAN+U can choose the wrong magnetic order, or give one to a crystal that really has none."], "values": {"binding_energy_from_the_valence_band_top_eV": 530.39, "binding_energy_shift_eV": 0.39, "initial_state_part_eV": -2.09, "screening_part_eV": 2.48, "binding_energy_from_the_valence_band_top_by_site_eV": {"O1": 530.24, "O2": 529.91, "O3": 531.77, "O4": 530.39, "O5": 530.27, "O6": 530.28, "O7": 529.88}, "binding_energy_shift_by_site_eV": {"O1": 0.24, "O2": -0.09, "O3": 1.77, "O4": 0.39, "O5": 0.27, "O6": 0.28, "O7": -0.12}, "initial_state_part_by_site_eV": {"O1": -2.1, "O2": -2.67, "O3": -1.06, "O4": -1.89, "O5": -2.05, "O6": -2.07, "O7": -2.81}, "screening_part_by_site_eV": {"O1": 2.34, "O2": 2.58, "O3": 2.83, "O4": 2.28, "O5": 2.32, "O6": 2.35, "O7": 2.69}, "counted_from": "the valence band's top", "reference_counted_from": "the Fermi level"}, "structure": {"cell": {"a": 6.038, "b": 6.101, "c": 8.196, "alpha": 96.87, "beta": 100.2, "gamma": 105.08}, "sites": [["Ba", "1a", 0, 0, 0], ["Mn", "2i", 0.3798, 0.6918, 0.2324], ["P", "2i", 0.1764, 0.4697, 0.8028], ["P", "2i", 0.4797, 0.2448, 0.3356], ["O", "2i", 0.0726, 0.6872, 0.269], ["O", "2i", 0.2028, 0.647, 0.9546], ["O", "2i", 0.2558, 0.6036, 0.6566], ["O", "2i", 0.3164, 0.3664, 0.2372], ["O", "2i", 0.3288, 0.3059, 0.836], ["O", "2i", 0.4339, 0.0157, 0.2172], ["O", "2i", 0.4532, 0.2299, 0.5105]], "relaxed_in": "r²SCAN+U (U = 1.7 eV on Mn)", "starting_structure": "a guess, made by putting other elements into another crystal's structure, and relaxing or resizing it with learned potentials"}, "ground_state": {"method": "r²SCAN+U", "program": "our DFT code", "energy_above_hull_meV_per_atom": 0, "magnetic_order": "antiferromagnetic"}, "run_times": {"this_property": ["Our DFT code, PBEsol+U DFPT permittivity and Born charges with their ground state (21 atoms, 120 k-points, further k-points of its own for the field's response, spin-polarised): 75 s on 16 vCPUs (AMD EPYC).", "pydefect, image-charge correction: 1 s on 4 vCPUs (AMD EPYC).", "Its runs, timed or not, include those on its reference."]}}